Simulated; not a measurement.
{"formula": "KTbS2", "space_group": "R-3m", "property": "electronic permittivity and Born charges", "method": {"name": "HSE06 perturbation theory, with the ions held, on the structure from r²SCAN+rVV10", "program": "our DFT code", "known_error": "In our tests of HSE06 on 19 crystals without moments, the electronic permittivity was typically 2% from the measured one, and at worst 35% too low, but no tested crystal had 4f in the core."}, "notes": ["The indices and the reflectance, at normal incidence, hold well below the gap and above the vibrations, and the polarisability is by Clausius and Mossotti's relation. A single permittivity is a mean over directions, and the single index and the reflectance follow from the mean electronic permittivity. The principal indices are listed lowest first, and the birefringence is their spread.", "Tensors have x along a and y in the plane of a and b, and a Born tensor is that of the atom at its site's listed position, with a row for each direction of the field.", "The structure's stability wasn't tested in HSE06.", "The remaining notes are on the crystal's structure and ground state.", "Tb is calculated as trivalent, with its 4f electrons held in the core, so their moment and levels are left out. Its PAW file is pslibrary's, regenerated with an added f projector that was set by agreement with VASP.", "The gap in r²SCAN+rVV10 is usually too narrow, but the 4f levels that are left out, above all Pr's and Tb's, can really lie inside a wide gap, and make the real one narrower still."], "structure": {"cell": {"a": 4.037, "c": 21.801}, "sites": [["K", "3a", 0, 0, 0], ["Tb", "3b", 0, 0, 0.5], ["S", "6c", 0, 0, 0.2351]], "relaxed_in": "r²SCAN+rVV10", "starting_structure": "a measured one from the Crystallography Open Database"}, "values": {"electronic_permittivity": 4.38, "refractive_index": 2.09, "principal_refractive_indices": [1.932, 2.17, 2.17], "birefringence": 0.238, "reflectance_below_the_gap": 0.125, "electronic_polarisability_Å3_per_formula_unit": 13.0, "electronic_permittivity_tensor": [[4.71, 0, 0], [0, 4.71, 0], [0, 0, 3.73]], "born_charges_e": [{"site": "K", "mean": 1.24, "tensor": [[1.02, 0, 0], [0, 1.02, 0], [0, 0, 1.68]]}, {"site": "Tb", "mean": 3.47, "tensor": [[4.24, 0, 0], [0, 4.24, 0], [0, 0, 1.94]]}, {"site": "S", "mean": -2.35, "tensor": [[-2.63, 0, 0], [0, -2.63, 0], [0, 0, -1.81]]}]}, "ground_state": {"method": "r²SCAN+rVV10", "program": "our DFT code", "energy_above_hull_meV_per_atom": 0, "magnetic_order_without_4f_moments": "none"}, "run_times": {"this_property": ["Our DFT code, HSE06 single point (4 atoms, 32 k-points): 8 s on 16 vCPUs (AMD EPYC).", "Our DFT code, HSE06 DFPT permittivity and Born charges with their ground state (4 atoms, 32 k-points, 256-point k-mesh for the field's response in a reduced basis, 400-point k-mesh for the sum of the electric susceptibility, 3×3×3 k-mesh for the exact exchange in that response): 3.5 min on 32 vCPUs (AMD EPYC).", "Together these used 1.9 vCPU-hours."]}}